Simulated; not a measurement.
{"formula": "La6Co2C", "space_group": "C2/m", "property": "magnetic ground state among collinear orders", "method": {"name": "r²SCAN+rVV10", "program": "dft", "known_error": "On metals with no moment on V to Ni or in an f shell in our tests, it told rightly whether a magnet has a net moment or is an antiferromagnet in 4 of 7, gave moments to 7 of 18 that have no magnetic order, and made weak magnets' moments several times too large. Its competing phases and elements may have used any of our builds. Put on one zero, their energies agreed within 0.13 meV per atom in nine of ten, but about one magnetic run in fifty ended in another state."}, "notes": ["The moments are spins alone, and a site's is that within a sphere whose radius is about 0.4 of its atom's shortest bond.", "A label such as La3 counts that element's sites, in the structure's order.", "The polarisation is averaged over about 0.1 eV.", "r²SCAN puts the magnetic metals Cr, Fe and Co too low in energy beside many of their compounds, so one that has been made can seem unstable, most of all where that element is among its competing phases."], "caution": "Some of these results are doubtful; see the notes after them.", "values": {"magnetic_order": "ferromagnetic", "kind_of_order_is_decided_in_this_method": false, "net_moment_μB_per_formula_unit": 0.47, "magnetisation_T": 0.021, "site_moments_μB": {"La3": 0.03}, "spin_polarisation_at_fermi_level_percent": 6, "list_of_orders": [{"order": "parallel spins", "energy_meV_per_magnetic_atom": 0}, {"order": "no moments", "energy_meV_per_magnetic_atom": 9.8}]}, "structure": {"cell": {"a": 16.956, "b": 3.934, "c": 7.969, "beta": 102.82}, "sites": [["La", "4i", 0.1512, 0, 0.0485], ["La", "4i", 0.1775, 0, 0.5786], ["La", "4i", 0.4847, 0, 0.7622], ["Co", "4i", 0.3346, 0, 0.6932], ["C", "2a", 0, 0, 0]], "relaxed_in": "r²SCAN+rVV10", "starting_structure": "a calculated one from the Alexandria database"}, "ground_state": {"method": "r²SCAN+rVV10", "program": "dft", "energy_above_hull_meV_per_atom": 87}, "notes_on_the_results": {"notes": ["By their coarse meshes of k-points, the list's energies can be several meV off.", "The crystal's strongest bonds, judged by their lengths, formed layers before its relaxation, and now form a three-dimensional network.", "The magnetic order is undecided, since no order with opposed spins was tried. The values are for parallel spins. DFT often gives a metal weak moments that the real one lacks, so this one's may not be real.", "This is the lowest state found from two collinear starts. The list's distances and energies, per magnetic atom, are from rougher runs with fewer k-points, on the structure relaxed from parallel spins. With the two compared states relaxed and with the full k-points, the best other state lies 8.2 meV per magnetic atom higher. Most of the moment lies outside the spheres of the atoms that count as magnetic, so these energies aren't couplings between those atoms' spins. The atoms that count as magnetic here are 1/3 of the La and all of the Co."]}}